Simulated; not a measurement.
{"formula": "PbCdNiO4", "space_group": "Imma", "property": "magnetic ordering temperature, exchange couplings and magnons", "method": {"name": "r²SCAN+U (U = 2.4 eV on Ni) fit to collinear orders' energies, with a classical Monte Carlo", "program": "The DFT code and UppASD 6.0.2", "known_error": "On oxides and fluorides with a U it was mostly too low, and came within a quarter of the measured ordering temperature for 7 of 9 in our first test but only 1 of 11 in a second, where it gave 0.1 to 2 times the measured one, and it was far too high for a ferromagnetic iodide."}, "notes": ["The couplings are from the energies of collinear orders, with the relaxed crystal held. 15 runs were made, in cells of up to 28 atoms. The k-meshes have 63 to 125 points.", "The magnons are from linear spin-wave theory without anisotropy.", "The Curie–Weiss temperature is much rougher than an ordering temperature, and can have the wrong sign where couplings compete.", "A coupling's neighbours are the number of such pairs that an atom of its first site has, on average.", "With the same couplings, quantum spins S would have mean-field and Curie–Weiss temperatures (S + 1)/S times as large as these classical ones.", "With a U the couplings and magnons may still be too strong. Classical spins order too low, which can hide that in the temperature.", "The values leave out spin–orbit coupling.", "The remaining notes are on the crystal's structure and ground state.", "In our tests on oxides of divalent Mn or Ni, the gap in r²SCAN with a U was mostly too narrow, by up to 1.8 eV.", "r²SCAN+U can choose the wrong magnetic order, or give one to a crystal that really has none."], "caution": "The crystal's structure or ground state is in some doubt; see the notes after the results.", "values": {"neel_temperature_K": 15, "mean_field_temperature_K": 21, "curie_weiss_temperature_K": -21, "model_keeps_the_order": true, "magnon_bandwidth_meV": 9.8, "fastest_magnon_speed_km_per_s": 3.7, "slowest_magnon_speed_km_per_s": 1.6, "mean_spins_with_what_they_induce_μB": {"Ni": 2.0}, "chief_couplings": [{"pair": "Ni–Ni", "distance_Å": 3.15, "neighbours": 2, "spins": "parallel", "J_meV": 1.07}, {"pair": "Ni–Ni", "distance_Å": 6.3, "neighbours": 2, "spins": "parallel", "J_meV": -0.7}, {"pair": "Ni–Ni", "distance_Å": 6.39, "neighbours": 4, "spins": "opposed", "J_meV": -0.95}, {"pair": "Ni–Ni", "distance_Å": 6.39, "neighbours": 4, "spins": "opposed", "J_meV": -0.41}, {"pair": "Ni–Ni", "distance_Å": 6.62, "neighbours": 2, "spins": "parallel", "J_meV": -0.37}, {"pair": "Ni–Ni", "distance_Å": 7.33, "neighbours": 4, "spins": "parallel", "J_meV": 0.02}]}, "structure": {"cell": {"a": 6.298, "b": 6.618, "c": 8.924}, "sites": [["Pb", "4a", 0, 0, 0], ["Cd", "4e", 0, 0.25, 0.6396], ["Ni", "4c", 0.25, 0.25, 0.25], ["O", "8h", 0, 0.0369, 0.2382], ["O", "8i", 0.2316, 0.25, 0.015]], "relaxed_in": "r²SCAN+U (U = 2.4 eV on Ni)", "starting_structure": "a calculated one from the Alexandria database"}, "ground_state": {"method": "r²SCAN+U", "program": "dft", "energy_above_hull_meV_per_atom": 3, "magnetic_order": "antiferromagnetic"}, "notes_on_the_results": {"notes": ["They are fitted to E = −Σ J e·e over pairs of unit vectors, so a positive J favours parallel spins. There are 7 couplings, out to 7.3 Å, which take in those of longer bonds. Of the couplings, 1 is too small to tell from none, and taken as none. The fit misses the energies by 0.03 meV per spin, where those energies span 7.6 meV per spin.", "All of one atom's couplings add up to: Ni +5.45 meV. In such a sum each counts as positive where it favours this order. In the model, parallel spins lie 5.4 meV per spin above this order, with the structure held.", "In the model this order is stable against every small turn, so no spiral, canting or other order lies lower.", "The remaining notes are on the crystal's structure and ground state.", "The ground state's band edges weren't searched for again with spin–orbit coupling, so its gap with that may be too wide."]}, "run_times": {"this_property": ["r²SCAN+U single point, 14 runs (spin-polarised): from 7 s (14 atoms, 5×5×5 k-mesh) to 41 s (28 atoms, 64 k-points) on 16 vCPUs, summing to 5.6 min.", "r²SCAN+U single point (14 atoms, 5×5×5 k-mesh, spin-polarised): 30 s on 4 vCPUs (Intel Xeon).", "UppASD, classical Heisenberg Monte Carlo temperature scan with the model's ground state and spin waves (4 spins and 36 couplings per cell, supercells of some thousands of spins): 22 s on 16 vCPUs (AMD EPYC).", "Together these used 98 vCPU-minutes."]}}